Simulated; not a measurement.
{"title": "A matched pair for the selective deposition of HfO₂: HfCp(NMe₂)₃, with nPrCOOH as the inhibitor, on Ru(0001) and on HfO₂", "precursor": "HfCp(NMe₂)₃ [(cyclopentadienyl)tris(dimethylamido)hafnium]", "inhibitor": "nPrCOOH [butanoic acid]", "co-reactant": "H₂O [water]", "series": ["Selective deposition: HfCp(NMe₂)₃ [(cyclopentadienyl)tris(dimethylamido)hafnium], after each inhibitor, on two surfaces. The first is bare Ru(0001), and the second is amorphous HfO₂ with 6.7 OH per nm²"], "method": "Plane-wave PAW DFT, on periodic slabs. Learned potentials quenched any glass and proposed the poses and paths, and r²SCAN+rVV10 refined the lowest, so it gives the structures, bond lengths and charges. The other functionals' energies are single points on those structures, with hybrids only where the slab has a gap. A lower pose or path may exist, and only a few sorts of first reaction were searched. On a layer those were up to three sorts at what is left of the surface, and one attack on the inhibitor.", "known_errors": "Such calculations failed our test of whether they predict a measured selectivity. A kinetic rule, which we fixed beforehand, turned their energies into a call of growth on one surface, on the other, or with no selectivity. It was right for 22 of 50 published cases (44%), where always saying “no selectivity” is right for 25. Of the 25 selective cases it got 6 and had 3 backwards, and it called 9 of the other 25 selective. Where all the functionals agreed it was right for 19 of 38. On 24 further cases it got 11, as does that same guess. This tests the slabs, the energies and that rule together, and says nothing of any one energy's accuracy. The simpler comparisons of rates that are given here weren't tested themselves, and neither they nor the methods' agreement should be read as a forecast of whether or where a film grows. Each surface is one small, ideal patch, which is taken to stay as it is. A rate is that of the most reactive site that was found, however scarce, so a face with few such sites can seem as reactive as one with many. Steps, grain boundaries, dirt, later reactions, the precursor's decomposition in the gas and the growth of nuclei are left out, so a ratio of first steps' rates isn't a film's selectivity. This method's transition states missed our check against measurements: r²SCAN+rVV10 put 18 of 19, mostly of small molecules on silicon and metals, lower against the gas than experiments do, and was off by 0.38 eV on average (76% of their mean size, or 3.7 decades in a rate at 250 °C), and rev-vdW-DF2 by 0.30 eV (59%). A second check judged r²SCAN+rVV10's mean errors by pass marks that we fixed beforehand. Its measurements are mostly of small molecules, and its desorptions mostly of weakly bound ones, near 200 K. The 55 free-energy barriers to desorption from metals were 22% off, mostly too high, which passes, but is no better than guessing one value for all (rev-vdW-DF2 was 30% off, mostly too low, and misses). Without Au and Ag r²SCAN+rVV10's error is 32%, which would miss. The 31 on bare oxides and graphite were 18% off, which passes (rev-vdW-DF2 was 29% off, and misses). The 20 prefactors of desorption were 1.5 decades off, mostly too high, which only just passes, but is no better than guessing one value for all. The 16 free-energy barriers to a first reaction on metals were 26% off, mostly too low, which misses (rev-vdW-DF2 was 26% off, mostly too low, and misses). The 14 free-energy barriers to a layer's decomposition on metals were 51% off, mostly too high, which misses, and is no better than guessing one value for all (rev-vdW-DF2 was 50% off, and misses). The worst was four times too high, in a perfect layer that left its fragments no free site, and 3 more layers gave no value. The 10 chances that a precursor reacts at a collision were 4.2 decades off, too high in 8, which misses, and is no better than guessing one value for all (rev-vdW-DF2 was 4.0 decades off, too high in 8, and misses). About half of those references are our estimates from the dose that saturates a face, whereas the calculation is for its best site. The 12 chances that H₂ or CH₄ reacts at a collision with a metal were 1.6 decades off, too high in 12, which passes (rev-vdW-DF2 was 1.0 decades off, too high in 10, and passes). The 43 full layers' densities were 27% off, which misses. On metals the outcome was right for 42 of 43 molecules that react on heating, and 18 of 27 that leave whole, which misses. Another 5 of its slowest cases hadn't ended. No rate was checked for a precursor of Mo, Ru or Hf, on a native oxide, or for any precursor on a layer.", "definitions": "Energies are electronic ones, in eV, with no zero-point term. A binding energy, a top and a reaction energy count from the surface and the molecule apart, and are negative where they lie lower. A reaction's top is its highest saddle, or what stands in for one, and its products may lie higher still. Its barrier is that top above the whole molecule's bound state, as it's given. No barrier was searched between that state and the gas or a path's start, so the desorption barrier is taken as the binding's size. A reaction's values are those of the site where its path was followed, and its product may lie lower at another. A table of the fastest reaction's rates takes each method's own fastest at each temperature. But on a layer each reaction's way in from the gas was followed too, and gives the top where it's the harder step. A layer's loss counts from the intact layer, with any co-reactant apart. It's that of one of the better-held molecules, so a weaker one may go sooner, and the last ones later. A method that has no value for it is given r²SCAN+rVV10's in the fates. Those and the uptakes are a freshly dosed layer's, before any co-reactant. A star marks what is bound to the surface, and ·H a molecule or ligand that has taken up a hydrogen.", "rates": {"about": "Rates are by transition-state theory, from each named method's energies on r²SCAN+rVV10's structures, with a value for each temperature. The spread is the range of the methods' logarithms. rev-vdW-DF2 and optB88-vdW are close kin, so their agreement shows little. Gases are ideal, with their translation, rigid rotation, symmetry number and spin. Calculated vibrations are r²SCAN+rVV10's harmonic ones, of the whole molecule and of the surface's light atoms that it engages. A small imaginary one counts as real, and any under 50 cm⁻¹ is raised to that. Estimated vibrations come from a rule of ours, which turns a gas's rigid motions into soft vibrations and is fitted to calculated ones, so their prefactors are only typical ones. On 919 calculated states, most of them outside that fit, it misses the free energy's thermal part by 12% on average (about 13-fold in a rate at 280 °C), and by far more with bulky ligands, so it's shifted to match a like calculated state where there is one. For a bulky precursor that is bonded or reacting on an insulator's layer, that shift instead comes from fits of ours to how tightly its structure is held, made on about 4,000 calculated states. With each face left out in turn, they miss those states' thermal part by 5% on average (about threefold in a rate at 250 °C). They're less sure in the most crowded states, and at a top that is no saddle. On a conductor's layer the same fits are used, and are less sure, since they were made on insulators. They're corrected there by half of their mean miss on the clean face, for that precursor or else for others. Every site is taken to cover 0.2 nm², to match the calculated one, to ignore its neighbours and to trap each molecule that strikes it while it's empty. Desorption follows from that by detailed balance. “At once” marks a constant over kT/h, about 10¹³ s⁻¹, where this theory fails and no spread is given. A reaction's rate is how fast an unreacted site is converted for good, if that were its only reaction. A product can fall back until its by-product leaves, or until a further step uses it up, which is assumed to take a second. Only the time that a site spends unreacted is counted, so a rate can exceed that step's. A reaction with no barrier, whose product lies below the bound molecule, is taken straight from the gas, with no wait as that molecule, so its rate is an upper limit. A layer's group that leaves as a molecule counts as lost only once it's in the gas. An H atom that splits off an arriving molecule on a metal is assumed not to return. The rate includes the wait for a molecule, so it can't exceed the collisions, and methods that all reach that limit may still differ on the barrier. Tunnelling, other conformers and a weakly bound molecule's free gliding are left out, so the spread isn't the whole error. These are single steps on an ideal face, and not rates of growth.", "celsius": [150, 250, 350], "pressures_Pa": {"precursor": 10, "inhibitor": 100, "co-reactant": 100}}, "surfaces": {"Ru(0001)": {"is": "bare Ru(0001)", "work_function_eV": {"r²SCAN+rVV10": 5.15}}, "HfO₂": {"is": "amorphous HfO₂ with 6.7 OH per nm²", "note": "This is one patch of 1.2 nm² of one glass, whose sites differ from each other and from other patches'.", "slab's_band_edges_from_the_vacuum_eV": {"r²SCAN+rVV10": {"highest_filled": -5.69, "lowest_empty": -1.4}, "HSE06-D3(BJ)": {"highest_filled": -6.39, "lowest_empty": -1.07}}}}, "precursor_on_the_clean_surfaces": {"HfO₂": {"cell": "1.19 nm², 105 atoms before the gas, 1×1 k-points and 540 eV", "doubts": ["Some of these results are doubtful; see the notes after them."], "whole_molecule": {"held_by": "1 bond between its Hf and the face's O, 1 bond between its N and the face's Hf and 1 hydrogen bond between its N and the face's H", "shortest_distances_Å": {"its Hf to the face's O": 2.12, "its N to the face's Hf": 2.43, "its N to the face's H": 1.7}, "its_most_stretched_bond": "Hf–N, by 14%", "bader_charge_of_the_bound_molecule_e": 0.07, "binding_energy_eV": {"r²SCAN+rVV10": -1.75, "rev-vdW-DF2": -1.42, "optB88-vdW": -1.76, "HSE06-D3(BJ)": -1.78, "ωB97M-V": -1.88, "spread": "0.46 eV (26%)"}, "vibrations": "calculated"}, "fastest_reaction_by_r²SCAN+rVV10_at_250_C": {"equation": "O–H* + HfCp(NMe₂)₃ → O–Hf(C₅H₅)(NMe₂)₂* + HNMe₂", "doubts": ["Some of these results are doubtful; see the notes after them."], "sort": "exchange of its NMe₂ with the face's O–H", "lengths_at_its_top_Å": {"O–H, parting": 1.12, "H–N, forming": 1.45, "Hf–O, forming": 2.11}, "reaction_energy_with_the_by_product_in_the_gas_eV": {"r²SCAN+rVV10": -1.68, "rev-vdW-DF2": -1.4, "optB88-vdW": -1.63, "HSE06-D3(BJ)": -1.87, "ωB97M-V": -1.83, "spread": "0.47 eV (28%)"}, "the_same_with_the_product_settled_to_a_lower_form_which_the_rates_do_not_use_eV": {"r²SCAN+rVV10": -1.89, "rev-vdW-DF2": -1.62, "optB88-vdW": -1.85, "HSE06-D3(BJ)": -2.09, "ωB97M-V": -2.02, "spread": "0.47 eV (25%)"}, "desorption_barrier_of_the_by_product_eV": {"r²SCAN+rVV10": 0.79, "rev-vdW-DF2": 0.63, "optB88-vdW": 0.79, "HSE06-D3(BJ)": 0.6, "ωB97M-V": 0.87, "spread": "0.27 eV (34%)"}, "vibrations": "calculated", "log10_prefactor_per_second_at_250_C": 12.5, "notes_on_the_results": {"doubts": ["Another proposed path, which might be lower, came to nothing in DFT."]}}, "other_reactions": [{"equation": "HfCp(NMe₂)₃ → Hf(C₅H₅)(NMe₂)₂* + NMe₂*", "doubts": ["Some of these results are doubtful; see the notes after them."], "notes_on_the_results": {"doubts": ["No barrier was found.", "At 250 °C its product mostly falls back.", "Its path starts from a shallow minimum 1.08 eV above the bound molecule in r²SCAN+rVV10, so a molecule that has settled needs at least that much.", "On its path the molecule comes near its periodic image, so the values include that contact.", "Its reaction energy is that of a lower form of the product, to which no way was calculated."]}}, {"equation": "O–H* + HfCp(NMe₂)₃ → O–Hf(NMe₂)₃* + CpH", "doubts": ["Some of these results are doubtful; see the notes after them."], "r²SCAN+rVV10": {"reaction_energy_with_the_by_product_in_the_gas_eV": -0.36, "the_same_with_the_product_settled_to_a_lower_form_which_the_rates_do_not_use_eV": -1.19}, "notes_on_the_results": {"doubts": ["On its path the molecule comes near its periodic image, so the values include that contact."]}}], "notes_on_the_results": {"doubts": ["The face has rearranged under the bound molecule, in that 1 of its Hf–O bonds parted. The binding includes that, and no barrier to it was searched for."]}}}, "inhibitor_on_the_clean_surfaces": {"Ru(0001)": {"cell": "1.01 nm², 64 atoms before the gas, 3×3 k-points and 540 eV", "whole_molecule": {"held_by": "1 bond between its O and the face's Ru", "shortest_distances_Å": {"its O to the face's Ru": 2.14}, "its_most_stretched_bond": "O–H, by 4%", "bader_charge_of_the_bound_molecule_e": -0.05, "binding_energy_eV": {"r²SCAN+rVV10": -1.27, "rev-vdW-DF2": -1.04, "optB88-vdW": -1.12, "spread": "0.23 eV (18%)"}, "vibrations": "calculated", "desorption": {"log10_prefactor_per_second_at_250_C": 17.3, "log10_rate_constant_per_second": {"r²SCAN+rVV10": [2.9, 5.7, 7.5], "rev-vdW-DF2": [5.6, 7.9, 9.4], "optB88-vdW": [4.7, 7.2, 8.8], "spread": [2.7, 2.2, 1.9]}}}, "fastest_reaction_by_r²SCAN+rVV10_at_250_C": {"equation": "nPrCOOH → C₄H₇O₂* + H*, by C–H scission", "doubts": ["Some of these results are doubtful; see the notes after them."], "sort": "scission of one of its C–H bonds", "lengths_at_its_top_Å": {"C–H, parting": 1.44}, "bader_charge_of_the_gas's_atoms_at_its_end_e": -0.74, "reaction_energy_eV": {"r²SCAN+rVV10": -1.86, "rev-vdW-DF2": -1.42, "optB88-vdW": -1.34, "spread": "0.52 eV (28%)"}, "vibrations": "calculated", "log10_prefactor_per_second_at_250_C": 12.0, "notes_on_the_results": {"doubts": ["Its reaction energy is that of a lower form of the product, to which no way was calculated."]}}, "other_reactions": [{"equation": "nPrCOOH → C₄H₇O₂* + H*, by O–H scission", "doubts": ["Some of these results are doubtful; see the notes after them."], "r²SCAN+rVV10": {"reaction_energy_eV": -2.39}, "notes_on_the_results": {"doubts": ["Its reaction energy is that of a lower form of the product, to which no way was calculated."]}}]}, "HfO₂": {"cell": "1.19 nm², 105 atoms before the gas, 1×1 k-points and 540 eV", "whole_molecule": {"held_by": "1 bond between its O and the face's Hf and 1 hydrogen bond between its H and the face's O", "shortest_distances_Å": {"its O to the face's Hf": 2.34, "its H to the face's O": 1.56}, "its_most_stretched_bond": "O–H, by 6%", "bader_charge_of_the_bound_molecule_e": -0.04, "binding_energy_eV": {"r²SCAN+rVV10": -1.59, "rev-vdW-DF2": -1.33, "optB88-vdW": -1.56, "HSE06-D3(BJ)": -1.6, "ωB97M-V": -1.61, "spread": "0.28 eV (18%)"}, "vibrations": "calculated", "desorption": {"log10_prefactor_per_second_at_250_C": 18.4, "log10_rate_constant_per_second": {"r²SCAN+rVV10": [0.3, 3.8, 6.1], "rev-vdW-DF2": [3.4, 6.3, 8.2], "optB88-vdW": [0.7, 4.1, 6.4], "HSE06-D3(BJ)": [0.3, 3.7, 6.1], "ωB97M-V": [0.0, 3.6, 6.0], "spread": [3.4, 2.7, 2.2]}}}, "fastest_reaction_by_r²SCAN+rVV10_at_250_C": {"equation": "OH* + nPrCOOH → C₄H₇O₂* + H₂O (one of its paths)", "sort": "condensation of its O–H with the face's O–H group", "lengths_at_its_top_Å": {"O–H, parting": 1.16, "H–O, forming": 1.25, "Hf–O, forming": 2.23}, "reaction_energy_with_the_by_product_in_the_gas_eV": {"r²SCAN+rVV10": -0.79, "rev-vdW-DF2": -0.65, "optB88-vdW": -0.81, "HSE06-D3(BJ)": -0.81, "ωB97M-V": -0.81, "spread": "0.16 eV (20%)"}, "desorption_barrier_of_the_by_product_eV": {"r²SCAN+rVV10": 0.65, "rev-vdW-DF2": 0.52, "optB88-vdW": 0.56, "HSE06-D3(BJ)": 0.63, "ωB97M-V": 0.56, "spread": "0.13 eV (20%)"}, "vibrations": "calculated and estimated", "log10_prefactor_per_second_at_250_C": 13.0}, "other_reactions": [{"equation": "nPrCOOH → C₄H₇O₂* + H*, by O–H scission", "r²SCAN+rVV10": {"reaction_energy_eV": -1.73}, "notes_on_the_results": {"doubts": ["No barrier was found.", "At 250 °C its product mostly falls back."]}}, {"equation": "OH* + nPrCOOH → C₄H₇O₂* + H₂O (one of its paths)", "r²SCAN+rVV10": {"reaction_energy_with_the_by_product_in_the_gas_eV": -0.45}, "notes_on_the_results": {"doubts": ["No barrier was found."]}}]}}, "inhibitor_layers": {"Ru(0001)": {"form": "a layer of C₄H₇O₂ from nPrCOOH, held by O–Ru bonds (nPrCOOH → C₄H₇O₂* + ½ H₂)", "molecules_in_the_cell": 10, "molecules_per_nm2": 6.3, "height_Å": 6.6, "bonds_to_the_face": {"O–Ru": {"for_each_molecule": 2.0, "mean_Å": 2.09}}, "share_of_the_face_hidden_from_above": 1.0, "widest_opening_from_above_Å": 0.0, "widest_opening_with_one_missing_Å": 1.8, "energy_of_adding_the_first_eV": {"r²SCAN+rVV10": -1.7, "rev-vdW-DF2": -1.46, "optB88-vdW": -1.58, "spread": "0.24 eV (14%)"}, "loss_by_heat": {"equation": "C₄H₇O₂* → C₄H₇O* + O*", "doubts": ["An acid's layer on a metal may also decompose by C–H scission, which wasn't searched, and so may go far sooner than this.", "Some of these results are doubtful; see the notes after them."], "reaction_energy_eV": {"r²SCAN+rVV10": 1.13, "rev-vdW-DF2": 0.97, "optB88-vdW": 1.03, "spread": "0.16 eV (14%)"}, "vibrations": "calculated and estimated", "log10_rate_of_crossing_its_top_per_molecule_per_second": {"r²SCAN+rVV10": [-4.8, -1.4, 1.0], "rev-vdW-DF2": [-2.0, 0.9, 2.9], "optB88-vdW": [-3.1, 0.0, 2.1], "spread": [2.8, 2.3, 1.9]}, "notes_on_the_results": {"doubts": ["By r²SCAN+rVV10 at 250 °C its product mostly falls back, so its rate of crossing is an upper limit on its decomposing by this path.", "In C₄H₇O₂* → C₄H₇O* + O* nothing was followed to the gas. Its products lie where the path ended, which may be far above their lowest places. So the molecule may decompose nearly as fast as it crosses that top."]}}, "loss_by_H₂O": {"equation": "C₄H₇O₂* + H₂O → nPrCOOH + OH*", "doubts": ["Some of these results are doubtful; see the notes after them."], "note": "In r²SCAN+rVV10 its top is crossed far faster than this, and the rate is set by the escape of what leaves.", "reaction_energy_with_the_by_product_adsorbed_eV": {"r²SCAN+rVV10": 0.16, "rev-vdW-DF2": 0.29, "optB88-vdW": 0.29, "spread": "0.13 eV (81%)"}, "reaction_energy_with_the_by_product_in_the_gas_eV": {"r²SCAN+rVV10": 1.67, "rev-vdW-DF2": 1.31, "optB88-vdW": 1.53, "spread": "0.36 eV (22%)"}, "vibrations": "calculated", "log10_rate_per_molecule_per_second": {"r²SCAN+rVV10": [-11.0, -7.2, -4.7], "rev-vdW-DF2": [-6.7, -3.8, -2.1], "optB88-vdW": [-9.3, -5.9, -3.6], "spread": [4.3, 3.4, 2.6]}, "notes_on_the_results": {"doubts": ["Its saddle is very loose, or another motion's.", "This is of H₂O's binding. The face has rearranged under the bound molecule, in that 1 of its Ru–O bonds parted. The binding includes that, and no barrier to it was searched for."]}}}, "HfO₂": {"form": "a layer of C₄H₇O₂ from nPrCOOH, held by O–Hf bonds, in place of some of the face's OH (nPrCOOH + OH* → C₄H₇O₂* + H₂O)", "molecules_in_the_cell": 6, "molecules_per_nm2": 5.0, "height_Å": 4.4, "bonds_to_the_face": {"O–Hf": {"for_each_molecule": 2.2, "mean_Å": 2.21}, "C–Hf": {"for_each_molecule": 0.2, "mean_Å": 2.71}}, "share_of_the_face_hidden_from_above": 0.97, "widest_opening_from_above_Å": 0.7, "widest_opening_with_one_missing_Å": 3.1, "face's_protons_left_in_the_cell": {"O–H": 2}, "energy_of_adding_the_first_eV": {"r²SCAN+rVV10": -0.86, "rev-vdW-DF2": -0.7, "optB88-vdW": -0.86, "HSE06-D3(BJ)": -0.89, "ωB97M-V": -0.9, "spread": "0.20 eV (23%)"}, "loss_by_heat": {"equation": "C₄H₇O₂* + H* → nPrCOOH", "doubts": ["The step C₄H₇O₂* + H* → nPrCOOH uses up a cell's 2 remaining acidic H, so by itself it can take at most 2 of its 6 molecules, and only thins the layer.", "The step C₄H₇O₂* + H* → C₃H₈ + CO₂* uses up a cell's 2 remaining acidic H, so by itself it can take at most 2 of its 6 molecules, and only thins the layer.", "Some of these results are doubtful; see the notes after them."], "note": "In r²SCAN+rVV10 its top is crossed far faster than this, and the rate is set by the escape of what leaves.", "reaction_energy_with_the_by_product_adsorbed_eV": {"r²SCAN+rVV10": 1.4, "rev-vdW-DF2": 1.29, "optB88-vdW": 1.3, "HSE06-D3(BJ)": 1.46, "ωB97M-V": 1.47, "spread": "0.18 eV (13%)"}, "reaction_energy_with_the_by_product_in_the_gas_eV": {"r²SCAN+rVV10": 2.61, "rev-vdW-DF2": 2.27, "optB88-vdW": 2.64, "HSE06-D3(BJ)": 2.59, "ωB97M-V": 2.78, "spread": "0.51 eV (20%)"}, "vibrations": "calculated", "log10_rate_per_molecule_per_second": {"r²SCAN+rVV10": [-11.0, -5.2, -1.3], "rev-vdW-DF2": [-7.0, -2.0, 1.4], "optB88-vdW": [-11.4, -5.6, -1.6], "HSE06-D3(BJ)": [-10.9, -5.1, -1.2], "ωB97M-V": [-13.1, -6.9, -2.7], "spread": [6.1, 4.9, 4.1]}, "notes_on_the_results": {"doubts": ["The layer is crowded, in that its weakest molecule gains 0.7 eV less than a lone one in r²SCAN+rVV10. Any one molecule's loss can relieve that, so a fast loss may only thin the layer."]}}}}, "precursor_on_a_full_layer": {"Ru(0001)": {"note": "These take the layer as given, though r²SCAN+rVV10 doesn't show it to stay at 350 °C.", "whole_molecule": {"held_by": "no bond or hydrogen bond, going by distances", "shortest_distances_Å": {"its H to an inhibitor's H": 2.19}, "height_of_its_Hf_above_the_undisturbed_layer's_highest_heavy_atom_Å": 4.1, "bader_charge_of_the_bound_molecule_e": 0.01, "binding_energy_eV": {"r²SCAN+rVV10": -0.62, "rev-vdW-DF2": -0.53, "optB88-vdW": -0.81, "spread": "0.28 eV (45%)"}, "vibrations": "estimated", "desorption": {"log10_rate_constant_per_second": {"r²SCAN+rVV10": ["at once", "at once", "at once"], "rev-vdW-DF2": ["at once", "at once", "at once"], "optB88-vdW": [10.8, 12.4, "at once"]}}}}, "HfO₂": {"cell": "1.19 nm², with 171 atoms in the slab and its layer, 1×1 k-points and a cutoff of 540 eV", "not_searched": ["The clean face's reaction O–H* + HfCp(NMe₂)₃ → O–Hf(NMe₂)₃* + CpH wasn't searched here.", "The clean face's reaction HfCp(NMe₂)₃ → Hf(C₅H₅)(NMe₂)₂* + NMe₂* wasn't searched here."], "whole_molecule": {"held_by": "no bond or hydrogen bond, going by distances", "shortest_distances_Å": {"its H to an inhibitor's H": 2.16}, "height_of_its_Hf_above_the_undisturbed_layer's_highest_heavy_atom_Å": 1.3, "bader_charge_of_the_bound_molecule_e": 0.01, "binding_energy_eV": {"r²SCAN+rVV10": -0.79, "rev-vdW-DF2": -0.64, "optB88-vdW": -1.07, "HSE06-D3(BJ)": -0.77, "ωB97M-V": -0.97, "spread": "0.43 eV (54%)"}, "vibrations": "estimated", "desorption": {"log10_prefactor_per_second_at_250_C": 19.1, "log10_rate_constant_per_second": {"r²SCAN+rVV10": [11.1, 12.6, "at once"], "rev-vdW-DF2": [12.8, "at once", "at once"], "optB88-vdW": [7.7, 9.9, 11.4], "HSE06-D3(BJ)": [11.2, 12.8, "at once"], "ωB97M-V": [8.8, 10.8, 12.1], "spread": [5.1, null, null]}}}}}, "precursor_on_a_layer_with_one_molecule_missing": {"Ru(0001)": {"note": "These take the layer as given, though r²SCAN+rVV10 doesn't show it to stay at 350 °C.", "whole_molecule": {"held_by": "no bond or hydrogen bond, going by distances", "shortest_distances_Å": {"its H to an inhibitor's H": 2.2}, "height_of_its_Hf_above_the_undisturbed_layer's_highest_heavy_atom_Å": 3.2, "bader_charge_of_the_bound_molecule_e": 0.01, "binding_energy_eV": {"r²SCAN+rVV10": -0.67, "rev-vdW-DF2": -0.51, "optB88-vdW": -0.83, "spread": "0.32 eV (48%)"}, "vibrations": "estimated", "desorption": {"log10_rate_constant_per_second": {"r²SCAN+rVV10": [12.5, "at once", "at once"], "rev-vdW-DF2": ["at once", "at once", "at once"], "optB88-vdW": [10.5, 12.2, "at once"]}}}}, "HfO₂": {"cell": "1.19 nm², with 160 atoms in the slab and its layer, 1×1 k-points and a cutoff of 540 eV", "not_searched": ["The clean face's reaction O–H* + HfCp(NMe₂)₃ → O–Hf(NMe₂)₃* + CpH wasn't searched here.", "The clean face's reaction HfCp(NMe₂)₃ → Hf(C₅H₅)(NMe₂)₂* + NMe₂* wasn't searched here."], "whole_molecule": {"held_by": "no bond or hydrogen bond, going by distances", "shortest_distances_Å": {"its H to an inhibitor's H": 2.07}, "height_of_its_Hf_above_the_undisturbed_layer's_highest_heavy_atom_Å": 0.6, "bader_charge_of_the_bound_molecule_e": 0.02, "binding_energy_eV": {"r²SCAN+rVV10": -0.98, "rev-vdW-DF2": -0.81, "optB88-vdW": -1.26, "HSE06-D3(BJ)": -0.97, "ωB97M-V": -1.16, "spread": "0.45 eV (46%)"}, "vibrations": "estimated", "desorption": {"log10_prefactor_per_second_at_250_C": 19.1, "log10_rate_constant_per_second": {"r²SCAN+rVV10": [8.8, 10.8, 12.1], "rev-vdW-DF2": [10.8, 12.4, "at once"], "optB88-vdW": [8.1, 9.8], "HSE06-D3(BJ)": [8.8, 10.8, 12.1], "ωB97M-V": [6.6, 9.0, 10.6]}}}, "fastest_reaction_by_r²SCAN+rVV10_at_250_C": {"equation": "O–H* + HfCp(NMe₂)₃ → O–Hf(C₅H₅)(NMe₂)₂* + HNMe₂", "doubts": ["Some of these results are doubtful; see the notes after them."], "sort": "exchange of its NMe₂ with the face's O–H", "lengths_at_its_top_Å": {"O–H, parting": 1.21, "H–N, forming": 1.34, "Hf–O, forming": 2.24}, "reaction_energy_with_the_by_product_in_the_gas_eV": {"r²SCAN+rVV10": -0.02, "rev-vdW-DF2": 0.09, "optB88-vdW": -0.32, "HSE06-D3(BJ)": -0.09, "ωB97M-V": -0.16, "spread": "0.41 eV"}, "vibrations": "calculated and estimated", "log10_prefactor_per_second_at_250_C": 10.6, "notes_on_the_results": {"doubts": ["Its saddle wasn't followed down to the reactants and the products.", "The search drew one of the face's own O atoms 2.6 Å up, and the energies include that. No barrier to that was calculated.", "The search drew one of the face's own O atoms 2.5 Å up in the products, and the energies include that. No barrier to that was calculated.", "Other bonds changed too, or an inhibitor was pushed up, and the energies include that."]}}}}, "comparison": {"about": "These are calculated steps on ideal slabs, and no forecast of whether or where a film grows, even where the methods agree. A rule that we built on such steps called 22 of 50 published cases of selective deposition rightly (44%), where always saying “no selectivity” gets 25. What follows comes from the same states as the rates above. The precursor's uptake is how often an empty site gains it for at least a second. Where the bound molecule stays that long, every collision is assumed to count, less any that a calculated saddle before that state turns back. Otherwise it's the collisions times the chance of its likeliest reaction that leaves its central atom there. It has a range where a product can fall back or carry that atom off, or where the whole molecule, if it ignored its neighbours, would fill most sites but leaves within a second, as the further step that uses that state up takes a second or no time. Where r²SCAN+rVV10 has a by-product leave within that second, its calculated exit is the further step, and gives no range. By our own criterion the inhibitor stays where a lone molecule takes the layer's form within 100 s at 100 Pa, and then can't return to the gas within a second. A form that loses an H to a metal, or an acidic one to a bare metallic nitride's N or a metal's adsorbed O (whose hop to the metal is assumed), stays instead unless it's over 0.2 eV uphill in free energy, with that H adsorbed or gone as H₂ at 0.1 Pa, and always where we lack the H's energy. The layer is then taken to be complete, unless heat removes one of its molecules, or takes one over the top of a scission on a metal (other than a β hydrogen's), within a second, which may only thin it, and the precursor then has no rate. Nor has it where a form that wouldn't last crosses such a top, or loses one of two fragments other than H, sooner than it returns to the gas. Otherwise, where no form stays the surface is taken to be clean, though a few molecules may still break there, and where only another form does, whose layer wasn't calculated, the precursor has no rate. A layer is full by our own cut-off on what a further molecule gains, and a missing molecule's site is as it was before the inhibitor came. Further bonds, cross-links and reactions of a molecule's leftover ligands are left out, and only a few sorts of loss were searched. A form that has given off a by-product is assumed not to return, though on a hydroxylated oxide it might, by taking a neighbouring OH's proton.", "the_inhibitor's_fate": {"Ru(0001)": {"note": "These leave out a possible way of decomposing, which wasn't searched.", "r²SCAN+rVV10": ["stays", "stays", "thins or decomposes"], "rev-vdW-DF2": ["stays", "thins or decomposes", "thins or decomposes"], "optB88-vdW": ["stays", "thins or decomposes", "thins or decomposes"]}, "HfO₂": {"r²SCAN+rVV10": ["stays", "stays", "stays"], "rev-vdW-DF2": ["stays", "stays", "is thinned by heat"], "optB88-vdW": ["stays", "stays", "stays"], "HSE06-D3(BJ)": ["stays", "stays", "stays"], "ωB97M-V": ["stays", "stays", "stays"]}}, "log10_of_the_precursor's_uptake_on_Ru(0001)_over_that_on_HfO₂": {"without the inhibitor": {"r²SCAN+rVV10": [0.0, 0.0, 0.0], "rev-vdW-DF2": [0.0, 0.0, 0.3], "optB88-vdW": [0.0, 0.0, 0.0], "spread": [0.0, 0.0, 0.3]}}, "at_250_C": {"the inhibitor": "By r²SCAN+rVV10, on Ru(0001) the inhibitor stays, and on HfO₂ it stays. On Ru(0001) heat breaks up a better-held molecule of the layer in very roughly 10^1 s (C₄H₇O₂* → C₄H₇O* + O*, +1.1 eV), though its fragments lie so high, where its path ended, that they would nearly always rejoin. What that leaves can differ from the calculated gap. On Ru(0001) the layer may decompose far sooner than calculated, by a scission that wasn't searched. On HfO₂ no rate is given for the layer's loss by H₂O. By rev-vdW-DF2 and optB88-vdW, on Ru(0001) it thins or decomposes. The film's own surface is like HfO₂, so in this model further doses of the inhibitor would fare on the film as they do there.", "without the inhibitor": "By r²SCAN+rVV10, on Ru(0001) the precursor binds by 3.5 eV and stays, and is assumed to be taken up at every collision, which is an upper limit, as any barrier on its way in is left out. On HfO₂ the precursor is taken up by reacting (O–H* + HfCp(NMe₂)₃ → O–Hf(C₅H₅)(NMe₂)₂* + HNMe₂), at about 10^4 s⁻¹. Its calculated uptake is within tenfold on the two by all 3 methods. It's over 1 s⁻¹ on both by all 3 methods."}}, "run_times": {"about": "Measured hours of all the calculations that this pair draws on, most of which other records share. A card is a GPU.", "programs": ["dft", "dft", "PET-MAD-S 1.6.0", "dft-python", "simple-dftd3 1.7"], "r²SCAN+rVV10": {"core_hours": 2455.1, "card_hours": 0.13}, "rev-vdW-DF2": {"core_hours": 283.31}, "optB88-vdW": {"core_hours": 381.93}, "HSE06-D3(BJ)": {"core_hours": 171.22, "card_hours": 0.12}, "ωB97M-V": {"core_hours": 501.8, "card_hours": 0.28}, "searches, and other runs": {"core_hours": 1387.88, "card_hours": 0.34}}}